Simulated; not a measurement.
{"material": "amorphous SiO₂/largely crystalline HfO₂ with an oxide layer of 75% Th and 25% Mg", "family": "dipole layers between amorphous silica and largely crystalline hafnia", "design": {"dopant": "Th", "codopant": "Mg", "share": 25}, "added_cations_1e14_per_cm2": {"Mg": 1.81, "Th": 5.44}, "method": "Learned potentials made this structure. NEP89 quenched the two films, and PET-MAD relaxed them, and then, with every mass set to 25 u, melted the middle of the stack at 5000 K, held it at 3200 K for 4.5 ps, cooled it to 1400 K in 9 ps and then to 100 K, and relaxed it. r²SCAN at 500 eV (PAW, Γ point, dipole correction) then relaxed it for up to 12 steps, towards 0.12 eV/Å. Atoms tagged 0 stayed where the potentials put them, and those tagged 2 moved as one body. The undoped stacks' and crystalline oxides' values were calculated beforehand in the DFT code, with the same PAW files. A threshold shift is the vacuum step of a blank, which is the same stack with a layer of HfO₂, less this stack's.", "check_against_measurements": "This method missed its check: for six elements, differences between mean shifts were 0.32 V off, where 0.25 was allowed and predicting no change gives 0.44. That supports a large change's direction, and not its size. The other quantities are unchecked. No measured shift was compared for Th.", "limits": "There is no silicon channel, gate metal or fixed charge, and the layer was put at the interface by hand. The potentials have no explicit long-range electrostatics. PET-MAD's energies favour large dipoles more than r²SCAN's do, so it probably exaggerates differences between layers. The slab's free faces can set its gap. The melt's height is fixed by an assumed volume for each oxide, which the added thickness mostly repeats.", "note": "This is one small glass. Its step scatters from glass to glass by 0.6 to 1.2 V, depending on the layer, so only the mean of many is a prediction. A state's shares are as the DFT code divides it among the atoms, and another division would give other shares.", "zero_of_the_shifts": "The blank only adds HfO₂ to HfO₂, which should shift nothing, yet its vacuum step lies 0.26 ± 0.05 V from that of the stack with no layer, for an unknown cause. So the zero of these shifts is unsure by about that much, and those from the blank were mostly more negative than the measured ones.", "threshold_shift_of_all_cells_V": {"mean": -0.426, "standard_error": 0.066, "cells": 126, "mean_from_the_stack_with_no_layer": -0.151}, "r2SCAN": {"vacuum_step_hafnia_less_silica_eV": -0.605, "slab_gap_eV": 3.968, "highest_filled_state_shares": {"O": 0.95, "Si": 0.0, "Hf": 0.04, "Th": 0.0, "Mg": 0.01}, "lowest_empty_state_shares": {"O": 0.54, "Si": 0.03, "Hf": 0.17, "Th": 0.25, "Mg": 0.01}, "threshold_shift_V": -1.22, "largest_force_left_eV_per_angstrom": 0.177, "dopants": {"Mg": {"effective_coordination_number": 4.68, "oxygen_bond_angstrom": 2.095, "share_of_its_oxygens_on_Si": 0.5, "share_of_its_oxygens_on_Hf": 0.5}, "Th": {"effective_coordination_number": 5.64, "oxygen_bond_angstrom": 2.35, "share_of_its_oxygens_on_Si": 0.56, "share_of_its_oxygens_on_Hf": 0.37}}, "Si_O_Si_bridges": 40, "oxygens_on_one_Si": 16, "O_O_bonds": 0}, "structure_from_the_learned_potentials": {"cell_angstrom": [10.5, 10.5, 29.0], "elements": "O Si O O O O O O Si Si O O O Si O O O Si O O Si O O O Si Si O Si Si Si Si O O O O O O Si Si O Si O Si O O O O O Si Si O O O Si O O O Si O O Si O Si O O Si Si O O O O O Hf O O O Hf O O O O O O O O O Hf O Hf O O O O O O O Hf O O O O O Hf O Hf O O O Hf O Hf Hf Hf O O O Hf O Hf Hf O O O Hf Hf O Hf O Hf O O Hf O O O Hf O Hf Hf Hf O Hf O O O O Th O O O Th O O O O Th Th O O Th Mg Mg Th O O O", "tags": "1100001100011111010100011011000110001000100101011100010010010101011010002121112222112222121221221112211112122222121211112112212221221111121221111111111111111111111111", "positions_angstrom": [[0.496, 2.653, 13.632], [0.7, 1.301, 9.125], [7.84, 9.416, 5.533], [8.157, 5.403, 7.323], [1.144, 0.239, 5.78], [3.814, 4.537, 5.52], [6.656, 9.427, 13.027], [6.472, 0.877, 9.663], [5.002, 1.686, 6.056], [2.759, 5.348, 6.483], [5.724, 2.92, 5.31], [2.022, 5.181, 13.749], [6.354, 8.836, 10.32], [2.886, 10.198, 10.781], [6.582, 4.173, 11.754], [7.672, 7.321, 12.028], [7.448, 3.324, 8.831], [0.139, 4.107, 10.518], [1.737, 1.59, 7.902], [1.984, 8.759, 10.967], [8.158, 5.497, 5.695], [0.932, 2.723, 5.582], [3.029, 6.828, 5.902], [9.455, 4.991, 9.636], [1.524, 8.665, 14.987], [9.995, 9.21, 8.586], [9.928, 8.484, 9.999], [9.621, 3.432, 13.361], [6.322, 9.556, 6.099], [4.019, 7.942, 6.517], [8.679, 4.283, 8.373], [5.203, 5.649, 9.919], [9.728, 4.224, 11.896], [1.177, 5.092, 6.382], [6.14, 9.698, 7.717], [0.122, 8.522, 5.537], [10.139, 9.624, 12.323], [4.744, 5.787, 8.379], [5.435, 4.437, 5.764], [9.903, 0.354, 8.635], [5.192, 4.32, 10.925], [5.652, 0.36, 5.439], [0.051, 3.935, 6.16], [5.311, 2.472, 13.418], [9.838, 3.474, 7.554], [5.066, 3.069, 9.903], [8.956, 8.503, 7.573], [1.656, 0.601, 10.213], [0.354, 8.596, 11.353], [6.152, 2.309, 8.975], [4.578, 7.365, 7.954], [5.369, 8.294, 5.685], [9.338, 4.465, 5.206], [6.346, 8.269, 11.878], [8.583, 6.984, 5.295], [2.973, 9.179, 6.427], [0.139, 2.616, 9.91], [1.333, 9.26, 6.384], [5.412, 1.902, 7.601], [1.492, 4.877, 10.702], [9.041, 8.372, 5.951], [8.144, 2.716, 13.324], [1.845, 1.586, 6.282], [3.376, 0.305, 12.191], [5.596, 4.886, 7.326], [6.615, 3.389, 13.234], [5.737, 9.944, 9.316], [3.397, 1.702, 5.873], [0.227, 7.084, 11.955], [3.217, 5.222, 8.066], [0.969, 8.95, 7.94], [6.674, 5.241, 5.065], [6.593, 7.75, 23.508], [2.409, 8.329, 13.617], [0.05, 6.011, 23.882], [9.555, 9.363, 20.23], [7.889, 5.406, 15.509], [1.485, 7.483, 18.123], [2.491, 9.508, 23.929], [5.296, 9.499, 23.878], [2.81, 4.252, 22.105], [0.09, 4.263, 21.918], [7.722, 7.261, 15.024], [3.645, 1.12, 14.95], [2.492, 6.002, 23.923], [8.066, 0.753, 22.117], [6.592, 0.751, 23.505], [7.738, 9.504, 23.935], [8.139, 5.957, 18.561], [0.097, 0.754, 21.921], [4.112, 10.024, 9.68], [0.042, 2.515, 23.872], [2.816, 0.752, 22.114], [1.554, 6.002, 20.24], [5.347, 7.744, 21.92], [8.068, 7.757, 22.124], [0.538, 7.844, 19.9], [6.586, 1.386, 16.853], [4.156, 5.983, 20.304], [5.339, 4.249, 21.912], [2.486, 2.507, 23.924], [8.59, 9.961, 15.934], [5.051, 0.761, 19.791], [0.476, 2.422, 19.962], [2.894, 6.067, 18.705], [0.098, 7.768, 21.929], [9.503, 6.259, 20.043], [8.062, 4.258, 22.112], [3.93, 6.002, 22.395], [7.733, 2.504, 23.923], [9.18, 6.007, 22.408], [1.342, 4.256, 23.502], [10.144, 0.714, 16.38], [5.345, 0.746, 21.917], [4.107, 2.553, 20.344], [5.295, 5.995, 23.874], [0.195, 0.466, 19.606], [1.02, 0.338, 17.697], [0.312, 4.358, 19.728], [5.565, 7.877, 19.641], [5.291, 2.502, 23.871], [6.546, 4.52, 14.379], [2.755, 9.012, 15.97], [1.348, 7.757, 23.512], [1.343, 0.756, 23.506], [1.386, 4.676, 17.994], [3.932, 9.503, 22.4], [7.738, 6.0, 23.933], [9.176, 2.508, 22.398], [3.926, 0.756, 18.11], [0.048, 9.515, 23.892], [3.926, 2.503, 22.394], [9.013, 0.835, 18.241], [6.405, 2.516, 19.231], [9.465, 2.592, 16.326], [7.019, 9.761, 17.205], [7.225, 7.764, 18.119], [6.588, 4.252, 23.5], [8.0, 2.604, 17.809], [9.184, 9.508, 22.412], [2.817, 7.755, 22.117], [5.314, 4.182, 19.789], [8.942, 3.972, 19.045], [9.402, 5.834, 16.886], [4.152, 7.681, 18.322], [6.566, 5.853, 19.782], [2.924, 2.751, 13.48], [3.942, 4.447, 11.931], [1.61, 9.539, 19.819], [7.141, 4.532, 17.216], [4.392, 9.611, 14.148], [0.538, 7.373, 15.154], [4.282, 9.46, 20.35], [4.842, 7.743, 12.295], [6.404, 9.894, 19.134], [2.614, 6.441, 12.138], [0.854, 5.186, 15.816], [2.834, 3.526, 15.568], [5.65, 9.371, 15.921], [8.808, 8.777, 13.947], [9.026, 6.164, 11.367], [2.643, 9.367, 17.955], [4.431, 2.357, 16.718], [4.167, 4.396, 18.149], [9.488, 4.722, 14.397], [0.478, 9.945, 14.923]]}, "structure_after_r2SCAN": {"cell_angstrom": [10.5, 10.5, 29.0], "elements": "O Si O O O O O O Si Si O O O Si O O O Si O O Si O O O Si Si O Si Si Si Si O O O O O O Si Si O Si O Si O O O O O Si Si O O O Si O O O Si O O Si O Si O O Si Si O O O O O Hf O O O Hf O O O O O O O O O Hf O Hf O O O O O O O Hf O O O O O Hf O Hf O O O Hf O Hf Hf Hf O O O Hf O Hf Hf O O O Hf Hf O Hf O Hf O O Hf O O O Hf O Hf Hf Hf O Hf O O O O Th O O O Th O O O O Th Th O O Th Mg Mg Th O O O", "tags": "1100001100011111010100011011000110001000100101011100010010010101011010002121112222112222121221221112211112122222121211112112212221221111121221111111111111111111111111", "positions_angstrom": [[0.614, 2.31, 13.493], [0.721, 1.254, 9.122], [7.84, 9.416, 5.533], [8.157, 5.403, 7.323], [1.144, 0.239, 5.78], [3.814, 4.537, 5.52], [6.601, 9.348, 12.805], [6.461, 0.846, 9.659], [5.002, 1.686, 6.056], [2.759, 5.348, 6.483], [5.724, 2.92, 5.31], [2.058, 4.718, 13.535], [6.346, 8.742, 10.18], [2.86, 10.087, 10.783], [6.779, 4.225, 11.73], [7.656, 7.242, 11.878], [7.448, 3.324, 8.831], [0.223, 4.092, 10.428], [1.737, 1.59, 7.902], [1.973, 8.662, 11.005], [8.158, 5.497, 5.695], [0.932, 2.723, 5.582], [3.029, 6.828, 5.902], [9.463, 4.957, 9.644], [1.895, 8.192, 15.204], [9.995, 9.21, 8.586], [9.951, 8.5, 10.004], [9.773, 3.122, 13.192], [6.322, 9.556, 6.099], [4.019, 7.942, 6.517], [8.679, 4.283, 8.373], [5.287, 5.636, 9.889], [9.907, 4.1, 11.853], [1.177, 5.092, 6.382], [6.14, 9.698, 7.717], [0.122, 8.522, 5.537], [10.162, 9.532, 12.388], [4.744, 5.787, 8.379], [5.435, 4.437, 5.764], [9.903, 0.354, 8.635], [5.351, 4.33, 10.921], [5.652, 0.36, 5.439], [0.051, 3.935, 6.16], [5.488, 2.24, 12.858], [9.838, 3.474, 7.554], [5.123, 3.07, 9.925], [8.956, 8.503, 7.573], [1.66, 0.516, 10.198], [0.333, 8.499, 11.382], [6.168, 2.287, 8.977], [4.578, 7.365, 7.954], [5.369, 8.294, 5.685], [9.338, 4.465, 5.206], [6.318, 8.134, 11.7], [8.583, 6.984, 5.295], [2.973, 9.179, 6.427], [0.204, 2.584, 9.879], [1.333, 9.26, 6.384], [5.412, 1.902, 7.601], [1.569, 4.885, 10.524], [9.041, 8.372, 5.951], [8.298, 2.419, 13.001], [1.845, 1.586, 6.282], [3.357, 0.186, 12.198], [5.596, 4.886, 7.326], [6.791, 3.13, 13.03], [5.716, 9.924, 9.296], [3.397, 1.702, 5.873], [0.184, 6.984, 11.973], [3.217, 5.222, 8.066], [0.969, 8.95, 7.94], [6.674, 5.241, 5.065], [7.013, 7.596, 23.442], [2.592, 8.018, 13.695], [0.469, 5.857, 23.815], [9.928, 9.209, 20.165], [8.056, 5.103, 15.389], [1.977, 7.471, 18.176], [2.911, 9.354, 23.862], [5.716, 9.345, 23.811], [3.23, 4.098, 22.038], [0.51, 4.109, 21.852], [7.953, 6.892, 14.675], [4.117, 1.023, 14.818], [2.912, 5.848, 23.856], [8.485, 0.599, 22.051], [7.011, 0.596, 23.438], [8.157, 9.35, 23.868], [8.521, 5.832, 18.424], [0.516, 0.6, 21.855], [4.097, 9.971, 9.686], [0.461, 2.361, 23.806], [3.235, 0.598, 22.047], [1.942, 5.857, 20.174], [5.766, 7.59, 21.853], [8.488, 7.603, 22.057], [0.954, 7.725, 19.869], [6.96, 1.263, 16.778], [4.53, 5.798, 20.217], [5.759, 4.095, 21.845], [2.905, 2.352, 23.857], [8.838, 9.86, 15.822], [5.432, 0.613, 19.716], [0.621, 2.286, 19.941], [3.256, 5.926, 18.617], [0.518, 7.614, 21.862], [9.901, 6.132, 19.905], [8.482, 4.104, 22.045], [4.35, 5.847, 22.328], [8.152, 2.35, 23.857], [9.6, 5.853, 22.341], [1.762, 4.102, 23.435], [10.5, 0.421, 16.384], [5.765, 0.592, 21.85], [4.508, 2.409, 20.266], [5.714, 5.841, 23.807], [0.546, 0.31, 19.589], [1.405, 0.166, 17.689], [0.648, 4.245, 19.674], [5.978, 7.732, 19.548], [5.71, 2.348, 23.804], [6.688, 3.936, 14.428], [3.17, 8.881, 15.969], [1.768, 7.603, 23.445], [1.762, 0.602, 23.44], [1.735, 4.509, 17.962], [4.351, 9.349, 22.334], [8.157, 5.846, 23.866], [9.595, 2.354, 22.332], [4.37, 0.622, 17.994], [0.467, 9.361, 23.826], [4.346, 2.349, 22.327], [9.347, 0.589, 18.136], [6.834, 2.346, 19.211], [10.002, 2.383, 16.336], [7.326, 9.658, 17.111], [7.611, 7.641, 17.988], [7.008, 4.097, 23.433], [8.382, 2.433, 17.776], [9.604, 9.353, 22.346], [3.236, 7.601, 22.05], [5.705, 4.041, 19.71], [9.296, 3.877, 18.916], [9.585, 5.583, 16.667], [4.62, 7.48, 18.214], [6.956, 5.71, 19.654], [3.186, 2.54, 13.299], [4.117, 4.438, 11.94], [1.994, 9.46, 19.881], [7.397, 4.251, 17.144], [4.54, 9.43, 14.113], [1.489, 6.675, 15.588], [4.665, 9.304, 20.259], [4.847, 7.593, 12.151], [6.779, 9.739, 19.068], [2.618, 6.265, 12.157], [1.049, 4.523, 15.739], [3.087, 3.263, 15.464], [6.175, 9.169, 15.628], [8.614, 8.765, 13.839], [8.981, 5.945, 11.498], [3.063, 9.272, 17.991], [4.842, 2.302, 16.61], [4.552, 4.23, 18.052], [9.552, 4.318, 14.298], [0.676, 9.28, 15.162]]}, "run_times": ["melt and quench of 2 cells with the learned potential PET-MAD, 64 runs (166 atoms): 3,061 to 6,061 s each on 4 vCPUs (AMD EPYC, Intel Xeon).", "r²SCAN relaxation, 127 runs (166 atoms): 162 to 914 s each on 16 vCPUs (AMD EPYC, Intel Xeon).", "HSE06 single point, 4 runs (166 atoms): 492 to 948 s each on 16 vCPUs (AMD EPYC, Intel Xeon)."]}